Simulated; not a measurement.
{"material": "ScSe on 6H-SiC(0001)", "family": "contacts to silicon carbide", "design": {"semiconductor": "6H-SiC", "face": "(0001)", "contact": "ScSe"}, "name": "ScSe on 6H-SiC(0001)", "semiconductor": "6H-SiC", "semiconductor_face": "(0001)", "contact": "ScSe", "contact_structure": "relaxed from COD 1537916", "contact_space_group": "Fm-3m", "spin": "none, so any magnetic order is left out", "terminating_element": null, "segregated_element": null, "method": "Periodic cells of alternating semiconductor and contact, each with two interfaces and its own orientation of the contact, which takes the strain. The learned potential PET-MAD chose each cell's endings and arrangement. Our DFT code then relaxed all but the semiconductor's middle in r²SCAN (PAW, 480 eV). A barrier joins r²SCAN's Fermi level to the bulk's HSE06 band edges through the electrostatic potential in that middle, with spin–orbit coupling in the valence edge. It is the named face's, and the interface energy is the mean of that face's and the opposite one's. The interface energy is against the bulk semiconductor and the strained contact, whose strain energy is the learned potential's, at the chemical potentials given, which are in the middle of any range that is left free, and against the pure element for any added atoms. That with no reservoir has each cell at the potentials that favour it least, of those that the two crystals allow. A relaxation has settled once its forces are under 0.12 eV/Å and the next step promises under 0.03 eV, or once they are under 0.35 eV/Å and two steps have gained under 0.03 eV.", "check_against_measurements": {"summary": "This method failed its comparison with measurements on such contacts. Against 8 published barriers of cleanly laid or reacted contacts on bare 6H-SiC, it was 0.39 eV off (root mean square), and 0.18 eV too high on average. Seven more, on oxygen-covered 3C-SiC, were 0.71 eV too low. Over all 15, the difference between two contacts was 0.51 eV off, which is worse than the 0.41 eV of predicting none, and had the right sign in only 12 of 23 pairs that differ by 0.2 eV or more. Most compounds, and interface energies, are unchecked. The calculated gaps are 0.11 to 0.14 eV under the measured ones in Hara's thesis (Kyoto University). So these values are this method's, and aren't known to be a real contact's.", "properties": {}}, "notes": ["on this polar face the barrier is rough, as the potential's slope in the semiconductor's middle is followed in a straight line to the face", "every interface is clean and at 0 K; the search lets the outer 3 to 4 Å of each crystal mix, which for a reactive metal can take up most or all of the contact, as that may be only 11 Å thick", "the search is short and can miss the lowest arrangement, and the barriers have no image lowering or band bending", "the k-mesh is shifted to leave out the zone's centre, so states at a band's very edge aren't sampled; a negative barrier means that the Fermi level lies in the band, and its size is rough", "VASP supplied the band edges' small steps from the k-mesh to the true extrema, and the spin–orbit shift", "the search could add or remove outer atoms, so the element that meets the contact needn't be the one that usually ends this face"], "electron_barrier_eV": 1.13, "hole_barrier_eV": 1.78, "hse06_band_gap_eV": 2.91, "interface_energy_J_per_m2": 1.24, "interface_energy_with_no_reservoir_J_per_m2": 1.33, "values_are": "means over the cells", "cells_without_a_result": 0, "barrier_standard_error_eV": 0.22, "barrier_standard_error_is": "from these cells' scatter", "chemical_potentials_against_the_elements_eV": {"Si": -0.36, "C": -0.36, "Sc": -1.82, "Se": -1.82}, "cells": [{"contact_face": "(100)", "contact_strains_percent": [1.4, -2.4], "area_angstrom2": 73.8, "formula": "C81Sc30Se30Si81", "electron_barrier_eV": 1.33, "hole_barrier_eV": 1.58, "interface_energy_J_per_m2": 1.39, "rough_electron_barrier_at_the_opposite_face_eV": 1.92, "k_mesh": [6, 2, 1], "largest_force_eV_per_angstrom": 0.107, "relaxation_settled": true, "thickest_mixed_layer_angstrom": 0.0, "contact_atoms": 60, "contact_atoms_over_3.6_angstrom_from_the_semiconductors": 40, "structure_from_the_learned_potential": {"lattice_angstrom": [[0.0, 5.329, 0.0], [-13.845, -2.664, 0.0], [4.453, 3.259, 40.675]], "species": ["Se", "Se", "Se", "Se", "Se", "Sc", "Sc", "Sc", "Sc", "Sc", "Se", "Se", "Se", "Se", "Se", "Sc", "Sc", "Sc", "Sc", "Sc", "C", "C", "C", "C", "C", "C", "C", "C", "C", "Si", "Si", "Si", "Si", "Si", "Si", "Si", "Si", "Si", "C", "C", "C", "C", "C", "C", "C", "C", "C", "Si", "Si", "Si", "Si", "Si", "Si", "Si", "Si", "Si", "C", "C", "C", "C", "C", "C", "C", "C", "C", "Si", "Si", "Si", "Si", "Si", "Si", "Si", "Si", "Si", "C", "C", "C", "C", "C", "C", "C", "C", "C", "Si", "Si", "Si", "Si", "Si", "Si", "Si", "Si", "Si", "C", "C", "C", "C", "C", "C", "C", "C", "C", "Si", "Si", "Si", "Si", "Si", "Si", "Si", "Si", "Si", "C", "C", "C", "C", "C", "C", "C", "C", "C", "Si", "Si", "Si", "Si", "Si", "Si", "Si", "Si", "Si", "C", "C", "C", "C", "C", "C", "C", "C", "C", "Si", "Si", "Si", "Si", "Si", "Si", "Si", "Si", "Si", "C", "C", "C", "C", "C", "C", "C", "C", "C", "Si", "Si", "Si", "Si", "Si", "Si", "Si", "Si", "Si", "C", "C", "C", "C", "C", "C", "C", "C", "C", "Si", "Si", "Si", "Si", "Si", "Si", "Si", "Si", "Si", "Sc", "Sc", "Sc", "Sc", "Sc", "Se", "Se", "Se", "Se", "Se", "Sc", "Sc", "Sc", "Sc", "Se", "Se", "Se", "Se", "Sc", "Se", "Sc", "Sc", "Sc", "Sc", "Sc", "Se", "Se", "Se", "Se", "Se", "Sc", "Sc", "Sc", "Sc", "Sc", "Se", "Se", "Se", "Se", "Se"], "cartesian_positions_angstrom": [[-1.619, 2.355, -16.11], [-7.163, 2.362, -16.085], [-12.704, 2.37, -16.077], [-9.937, -0.292, -16.073], [-4.399, -0.308, -16.064], [-1.622, -0.312, -16.011], [-9.931, 2.373, -15.982], [-7.178, -0.304, -15.977], [-12.704, -0.292, -15.952], [-4.378, 2.359, -15.916], [-1.645, -0.26, -13.373], [-7.161, -0.239, -13.339], [-10.047, 2.429, -13.333], [-4.318, 2.312, -13.321], [-12.676, -0.29, -13.321], [-4.391, -0.378, -12.264], [-12.888, 2.375, -12.255], [-9.788, -0.149, -12.143], [-1.611, 2.582, -11.987], [-7.52, 2.604, -11.964], [-0.026, 3.594, -10.469], [-9.177, -1.72, -10.449], [-3.079, 3.574, -10.454], [-6.145, 3.536, -10.414], [-7.741, 0.966, -10.406], [-1.532, 0.988, -10.39], [-10.777, 0.825, -10.383], [-12.301, -1.868, -10.375], [-4.62, 0.787, -10.361], [-1.549, 4.528, -9.822], [-7.666, -0.815, -9.791], [-13.803, -0.878, -9.801], [-3.124, 1.766, -9.79], [-9.275, 1.808, -9.779], [-6.117, 1.734, -9.783], [-10.794, -0.956, -9.757], [-12.3, 1.704, -9.728], [-4.621, 4.375, -9.7], [-1.542, 4.456, -7.894], [-7.686, -0.874, -7.877], [-13.836, -0.876, -7.88], [-9.243, 1.791, -7.869], [-3.085, 1.784, -7.874], [-6.156, 1.771, -7.869], [-10.764, -0.905, -7.857], [-12.313, 1.756, -7.84], [-4.614, 4.421, -7.824], [-1.539, 2.675, -7.268], [-7.694, 2.672, -7.258], [-9.229, 0.005, -7.252], [-0.007, 0.006, -7.253], [-3.072, 0.004, -7.244], [-6.155, 0.0, -7.231], [-10.775, 2.656, -7.224], [-12.305, -0.014, -7.226], [-4.618, 2.649, -7.222], [-12.306, -0.005, -5.335], [-9.231, 0.002, -5.35], [-10.772, 2.662, -5.334], [-6.155, 0.0, -5.338], [-7.693, 2.666, -5.352], [-3.076, 0.002, -5.344], [-4.617, 2.659, -5.332], [-0.003, 0.002, -5.35], [-1.54, 2.668, -5.357], [-0.004, 1.777, -4.726], [-10.767, -0.888, -4.721], [-12.311, 1.775, -4.723], [-7.693, -0.888, -4.725], [-9.229, 1.777, -4.725], [-4.614, 4.44, -4.723], [-6.157, 1.776, -4.721], [-1.539, 4.441, -4.727], [-3.074, 1.777, -4.724], [0.0, 1.776, -2.831], [-10.768, -0.888, -2.831], [-12.307, 1.776, -2.831], [-7.692, -0.888, -2.831], [-9.23, 1.776, -2.831], [-4.615, 4.441, -2.831], [-6.153, 1.776, -2.831], [-1.538, 4.441, -2.831], [-3.077, 1.776, -2.831], [-1.538, 0.888, -2.204], [-12.307, -1.776, -2.204], [0.0, 3.553, -2.204], [-9.23, -1.776, -2.204], [-10.768, 0.888, -2.204], [-6.153, 3.553, -2.204], [-7.692, 0.888, -2.204], [-3.077, 3.553, -2.204], [-4.615, 0.888, -2.204], [-1.538, 0.888, -0.317], [-12.307, -1.776, -0.317], [0.0, 3.553, -0.317], [-9.23, -1.776, -0.317], [-10.768, 0.888, -0.317], [-6.153, 3.553, -0.317], [-7.692, 0.888, -0.317], [-3.077, 3.553, -0.317], [-4.615, 0.888, -0.317], [-12.307, 0.0, 0.314], [-9.23, 0.0, 0.314], [-10.768, 2.664, 0.314], [-6.153, 0.0, 0.314], [-7.692, 2.664, 0.314], [-3.077, 0.0, 0.314], [-4.615, 2.664, 0.314], [0.0, 0.0, 0.314], [-1.538, 2.664, 0.314], [-12.307, 0.0, 2.206], [-9.23, 0.0, 2.206], [-10.768, 2.664, 2.206], [-6.153, 0.0, 2.206], [-7.692, 2.664, 2.206], [-3.077, 0.0, 2.206], [-4.615, 2.664, 2.206], [0.0, 0.0, 2.206], [-1.538, 2.664, 2.206], [-1.538, 0.888, 2.831], [-12.307, -1.776, 2.831], [0.0, 3.553, 2.831], [-9.23, -1.776, 2.831], [-10.768, 0.888, 2.831], [-6.153, 3.553, 2.831], [-7.692, 0.888, 2.831], [-3.077, 3.553, 2.831], [-4.615, 0.888, 2.831], [-1.54, 0.889, 4.719], [-12.305, -1.776, 4.719], [0.001, 3.552, 4.722], [-9.229, -1.776, 4.721], [-10.768, 0.89, 4.721], [-6.152, 3.553, 4.722], [-7.693, 0.888, 4.722], [-3.077, 3.554, 4.72], [-4.617, 0.889, 4.72], [-0.0, 1.774, 5.347], [-10.767, -0.887, 5.347], [-12.307, 1.778, 5.348], [-7.69, -0.889, 5.349], [-9.231, 1.778, 5.351], [-4.614, 4.442, 5.35], [-6.156, 1.777, 5.349], [-1.538, 4.442, 5.346], [-3.079, 1.777, 5.347], [-3.082, 1.78, 7.235], [-10.764, -0.884, 7.235], [-1.536, 4.444, 7.236], [-4.61, 4.444, 7.241], [-12.308, 1.777, 7.238], [-13.846, -0.896, 7.237], [-9.235, 1.78, 7.242], [-6.16, 1.776, 7.241], [-7.686, -0.891, 7.242], [-1.541, 2.665, 7.854], [-12.307, -0.001, 7.859], [-4.622, 2.667, 7.87], [-9.224, 0.002, 7.868], [-6.146, -0.0, 7.869], [-10.775, 2.672, 7.875], [-3.07, 0.008, 7.874], [-7.699, 2.663, 7.873], [-13.845, 2.658, 7.877], [-1.544, 2.664, 9.739], [-12.314, -0.002, 9.746], [-4.641, 2.676, 9.765], [-9.213, 0.01, 9.763], [-3.059, 0.024, 9.772], [-10.788, 2.689, 9.774], [-6.139, -0.002, 9.773], [-7.711, 2.66, 9.782], [-13.846, 2.64, 9.791], [-0.011, 1.765, 10.389], [-7.671, -0.888, 10.416], [-4.573, 4.446, 10.419], [-6.174, 1.772, 10.422], [-9.278, 1.777, 10.421], [-3.095, 1.81, 10.428], [-10.76, -0.854, 10.429], [-1.554, 4.418, 10.432], [-12.29, 1.752, 10.432], [-13.81, -2.498, 12.683], [-8.088, 2.842, 12.706], [-5.661, 0.192, 12.736], [-2.649, 3.01, 12.934], [-11.07, 0.379, 12.946], [-11.028, 2.999, 13.723], [-2.725, 0.317, 13.727], [-5.446, 2.9, 13.727], [-8.302, 0.233, 13.734], [-13.788, 0.235, 13.769], [-11.033, 2.958, 16.396], [-2.712, 0.291, 16.403], [-5.494, 2.95, 16.42], [-8.253, 0.286, 16.426], [-2.722, 2.955, 16.405], [-11.027, 0.293, 16.398], [-5.488, 0.283, 16.407], [-8.259, 2.949, 16.408], [-13.795, 0.291, 16.459], [-13.797, -2.375, 16.426], [-2.714, 2.954, 19.169], [-13.792, -2.378, 19.18], [-8.249, 2.95, 19.168], [-5.489, 0.286, 19.169], [-11.024, 0.29, 19.16], [-13.794, 0.286, 19.156], [-11.023, 2.954, 19.122], [-5.485, 2.951, 19.137], [-2.719, 0.29, 19.131], [-8.257, 0.286, 19.138], [-2.72, 0.297, 21.837], [-13.789, 0.288, 21.851], [-8.255, 0.294, 21.841], [-5.476, 2.963, 21.845], [-11.015, 2.958, 21.824], [-13.791, -2.376, 21.929], [-11.023, 0.292, 21.895], [-5.487, 0.298, 21.912], [-2.713, 2.96, 21.911], [-8.248, 2.959, 21.915]]}, "structure_relaxed_in_r2scan": {"lattice_angstrom": [[0.0, 5.329, 0.0], [-13.845, -2.664, 0.0], [4.377, 3.303, 40.785]], "species": ["Se", "Se", "Se", "Se", "Se", "Sc", "Sc", "Sc", "Sc", "Sc", "Se", "Se", "Se", "Se", "Se", "Sc", "Sc", "Sc", "Sc", "Sc", "C", "C", "C", "C", "C", "C", "C", "C", "C", "Si", "Si", "Si", "Si", "Si", "Si", "Si", "Si", "Si", "C", "C", "C", "C", "C", "C", "C", "C", "C", "Si", "Si", "Si", "Si", "Si", "Si", "Si", "Si", "Si", "C", "C", "C", "C", "C", "C", "C", "C", "C", "Si", "Si", "Si", "Si", "Si", "Si", "Si", "Si", "Si", "C", "C", "C", "C", "C", "C", "C", "C", "C", "Si", "Si", "Si", "Si", "Si", "Si", "Si", "Si", "Si", "C", "C", "C", "C", "C", "C", "C", "C", "C", "Si", "Si", "Si", "Si", "Si", "Si", "Si", "Si", "Si", "C", "C", "C", "C", "C", "C", "C", "C", "C", "Si", "Si", "Si", "Si", "Si", "Si", "Si", "Si", "Si", "C", "C", "C", "C", "C", "C", "C", "C", "C", "Si", "Si", "Si", "Si", "Si", "Si", "Si", "Si", "Si", "C", "C", "C", "C", "C", "C", "C", "C", "C", "Si", "Si", "Si", "Si", "Si", "Si", "Si", "Si", "Si", "C", "C", "C", "C", "C", "C", "C", "C", "C", "Si", "Si", "Si", "Si", "Si", "Si", "Si", "Si", "Si", "Sc", "Sc", "Sc", "Sc", "Sc", "Se", "Se", "Se", "Se", "Se", "Sc", "Sc", "Sc", "Sc", "Se", "Se", "Se", "Se", "Sc", "Se", "Sc", "Sc", "Sc", "Sc", "Sc", "Se", "Se", "Se", "Se", "Se", "Sc", "Sc", "Sc", "Sc", "Sc", "Se", "Se", "Se", "Se", "Se"], "cartesian_positions_angstrom": [[-1.565, 2.319, -16.228], [-7.103, 2.322, -16.203], [-12.646, 2.326, -16.205], [-9.881, -0.335, -16.2], [-4.339, -0.35, -16.208], [-1.563, -0.348, -15.976], [-9.874, 2.329, -15.986], [-7.122, -0.344, -15.968], [-12.649, -0.338, -15.927], [-4.327, 2.314, -15.898], [-1.576, -0.287, -13.414], [-7.118, -0.278, -13.395], [-10.01, 2.404, -13.388], [-4.276, 2.271, -13.365], [-12.608, -0.335, -13.357], [-4.396, -0.397, -12.252], [-12.783, 2.324, -12.246], [-9.756, -0.141, -12.106], [-1.588, 2.588, -11.922], [-7.553, 2.622, -11.903], [-0.013, 3.584, -10.467], [-9.184, -1.729, -10.453], [-3.082, 3.577, -10.455], [-6.138, 3.542, -10.419], [-7.746, 0.945, -10.425], [-1.534, 0.97, -10.398], [-10.788, 0.841, -10.396], [-12.301, -1.865, -10.372], [-4.616, 0.798, -10.366], [-1.544, 4.522, -9.811], [-7.666, -0.824, -9.777], [-13.805, -0.894, -9.789], [-3.122, 1.761, -9.784], [-9.278, 1.799, -9.773], [-6.11, 1.735, -9.784], [-10.806, -0.95, -9.754], [-12.305, 1.714, -9.708], [-4.62, 4.388, -9.692], [-1.539, 4.451, -7.894], [-7.685, -0.877, -7.877], [-13.837, -0.877, -7.876], [-9.243, 1.794, -7.874], [-3.087, 1.781, -7.875], [-6.155, 1.769, -7.878], [-10.762, -0.9, -7.864], [-12.311, 1.756, -7.838], [-4.615, 4.423, -7.829], [-1.542, 2.673, -7.262], [-7.691, 2.669, -7.254], [-9.227, 0.006, -7.251], [-0.008, 0.004, -7.25], [-3.07, 0.001, -7.244], [-6.155, -0.0, -7.23], [-10.774, 2.66, -7.224], [-12.308, -0.012, -7.225], [-4.617, 2.653, -7.223], [-12.306, -0.005, -5.336], [-9.231, 0.002, -5.35], [-10.771, 2.664, -5.335], [-6.153, -0.0, -5.336], [-7.692, 2.667, -5.349], [-3.074, 0.0, -5.346], [-4.616, 2.658, -5.333], [-0.003, 0.001, -5.349], [-1.537, 2.666, -5.352], [-0.002, 1.775, -4.723], [-10.769, -0.888, -4.718], [-12.311, 1.776, -4.721], [-7.693, -0.887, -4.724], [-9.23, 1.777, -4.723], [-4.612, 4.439, -4.722], [-6.155, 1.776, -4.719], [-1.538, 4.44, -4.725], [-3.074, 1.774, -4.722], [0.0, 1.776, -2.831], [-10.768, -0.888, -2.831], [-12.307, 1.776, -2.831], [-7.692, -0.888, -2.831], [-9.23, 1.776, -2.831], [-4.615, 4.441, -2.831], [-6.153, 1.776, -2.831], [-1.538, 4.441, -2.831], [-3.077, 1.776, -2.831], [-1.538, 0.888, -2.204], [-12.307, -1.776, -2.204], [0.0, 3.553, -2.204], [-9.23, -1.776, -2.204], [-10.768, 0.888, -2.204], [-6.153, 3.553, -2.204], [-7.692, 0.888, -2.204], [-3.077, 3.553, -2.204], [-4.615, 0.888, -2.204], [-1.538, 0.888, -0.317], [-12.307, -1.776, -0.317], [0.0, 3.553, -0.317], [-9.23, -1.776, -0.317], [-10.768, 0.888, -0.317], [-6.153, 3.553, -0.317], [-7.692, 0.888, -0.317], [-3.077, 3.553, -0.317], [-4.615, 0.888, -0.317], [-12.307, 0.0, 0.314], [-9.23, 0.0, 0.314], [-10.768, 2.664, 0.314], [-6.153, 0.0, 0.314], [-7.692, 2.664, 0.314], [-3.077, 0.0, 0.314], [-4.615, 2.664, 0.314], [0.0, 0.0, 0.314], [-1.538, 2.664, 0.314], [-12.307, 0.0, 2.206], [-9.23, 0.0, 2.206], [-10.768, 2.664, 2.206], [-6.153, 0.0, 2.206], [-7.692, 2.664, 2.206], [-3.077, 0.0, 2.206], [-4.615, 2.664, 2.206], [0.0, 0.0, 2.206], [-1.538, 2.664, 2.206], [-1.538, 0.888, 2.831], [-12.307, -1.776, 2.831], [0.0, 3.553, 2.831], [-9.23, -1.776, 2.831], [-10.768, 0.888, 2.831], [-6.153, 3.553, 2.831], [-7.692, 0.888, 2.831], [-3.077, 3.553, 2.831], [-4.615, 0.888, 2.831], [-1.541, 0.887, 4.72], [-12.305, -1.778, 4.719], [0.0, 3.551, 4.725], [-9.229, -1.775, 4.721], [-10.772, 0.886, 4.72], [-6.151, 3.556, 4.724], [-7.694, 0.891, 4.725], [-3.074, 3.552, 4.72], [-4.617, 0.89, 4.721], [-0.0, 1.769, 5.345], [-10.767, -0.888, 5.348], [-12.307, 1.777, 5.35], [-7.69, -0.888, 5.35], [-9.237, 1.778, 5.349], [-4.61, 4.443, 5.348], [-6.156, 1.777, 5.351], [-1.537, 4.442, 5.349], [-3.079, 1.777, 5.347], [-3.081, 1.774, 7.232], [-10.764, -0.888, 7.233], [-1.533, 4.439, 7.245], [-4.607, 4.442, 7.238], [-12.309, 1.773, 7.246], [-13.846, -0.903, 7.239], [-9.24, 1.778, 7.24], [-6.16, 1.774, 7.25], [-7.682, -0.893, 7.249], [-1.543, 2.658, 7.856], [-12.305, -0.007, 7.857], [-4.619, 2.666, 7.869], [-9.223, 0.0, 7.868], [-6.137, -0.003, 7.872], [-10.776, 2.672, 7.882], [-3.069, 0.005, 7.88], [-7.707, 2.659, 7.874], [-13.843, 2.65, 7.885], [-1.539, 2.65, 9.745], [-12.309, -0.016, 9.744], [-4.637, 2.666, 9.75], [-9.206, -0.002, 9.75], [-3.055, 0.02, 9.765], [-10.784, 2.684, 9.768], [-6.115, 0.0, 9.796], [-7.724, 2.664, 9.802], [-13.843, 2.63, 9.838], [-0.002, 1.777, 10.329], [-7.666, -0.871, 10.392], [-4.54, 4.416, 10.433], [-6.172, 1.791, 10.396], [-9.3, 1.748, 10.434], [-3.1, 1.8, 10.459], [-10.748, -0.862, 10.461], [-1.578, 4.4, 10.44], [-12.261, 1.733, 10.441], [-13.824, -2.528, 12.551], [-8.116, 2.867, 12.615], [-5.668, 0.216, 12.632], [-2.743, 3.052, 12.891], [-11.028, 0.397, 12.904], [-11.03, 3.02, 13.703], [-2.745, 0.351, 13.703], [-5.491, 2.911, 13.689], [-8.285, 0.24, 13.689], [-13.809, 0.194, 13.641], [-11.042, 2.976, 16.345], [-2.727, 0.31, 16.349], [-5.503, 2.961, 16.375], [-8.27, 0.296, 16.38], [-2.731, 2.974, 16.387], [-11.04, 0.31, 16.379], [-5.502, 0.295, 16.412], [-8.268, 2.959, 16.41], [-13.808, 0.291, 16.354], [-13.808, -2.373, 16.411], [-2.722, 2.964, 19.205], [-13.806, -2.371, 19.197], [-8.263, 2.96, 19.202], [-5.508, 0.298, 19.207], [-11.046, 0.3, 19.196], [-13.807, 0.294, 19.087], [-11.036, 2.964, 19.09], [-5.495, 2.962, 19.103], [-2.733, 0.299, 19.097], [-8.274, 0.296, 19.102], [-2.73, 0.299, 21.802], [-13.807, 0.293, 21.788], [-8.272, 0.299, 21.797], [-5.494, 2.965, 21.804], [-11.035, 2.961, 21.791], [-13.806, -2.371, 21.957], [-11.039, 0.296, 21.94], [-5.499, 0.3, 21.952], [-2.728, 2.963, 21.951], [-8.266, 2.963, 21.958]]}}, {"contact_face": "(100)", "contact_strains_percent": [-2.4, -6.1], "area_angstrom2": 41.0, "formula": "C45Sc15Se15Si45", "electron_barrier_eV": 1.37, "hole_barrier_eV": 1.54, "interface_energy_J_per_m2": 0.98, "rough_electron_barrier_at_the_opposite_face_eV": 1.82, "k_mesh": [6, 4, 1], "largest_force_eV_per_angstrom": 0.088, "relaxation_settled": true, "thickest_mixed_layer_angstrom": 0.0, "contact_atoms": 30, "contact_atoms_over_3.6_angstrom_from_the_semiconductors": 21, "structure_from_the_learned_potential": {"lattice_angstrom": [[0.0, 5.329, 0.0], [-7.692, -2.664, 0.0], [0.535, 0.652, 38.339]], "species": ["Se", "Se", "Se", "Sc", "Sc", "Sc", "Se", "Se", "Se", "Sc", "Sc", "Sc", "C", "C", "C", "C", "C", "Si", "Si", "Si", "Si", "Si", "C", "C", "C", "C", "C", "Si", "Si", "Si", "Si", "Si", "C", "C", "C", "C", "C", "Si", "Si", "Si", "Si", "Si", "C", "C", "C", "C", "C", "Si", "Si", "Si", "Si", "Si", "C", "C", "C", "C", "C", "Si", "Si", "Si", "Si", "Si", "C", "C", "C", "C", "C", "Si", "Si", "Si", "Si", "Si", "C", "C", "C", "C", "C", "Si", "Si", "Si", "Si", "Si", "C", "C", "C", "C", "C", "Si", "Si", "Si", "Si", "Si", "C", "C", "C", "C", "C", "Si", "Si", "Si", "Si", "Si", "Sc", "Sc", "Sc", "Se", "Se", "Se", "Sc", "Se", "Se", "Se", "Sc", "Sc", "Se", "Se", "Se", "Sc", "Sc", "Sc"], "cartesian_positions_angstrom": [[-1.548, 2.321, -16.365], [-4.121, -0.328, -16.352], [-6.667, 2.336, -16.353], [-1.547, -0.346, -16.115], [-4.107, 2.34, -15.993], [-6.679, -0.326, -15.997], [-1.545, -0.305, -13.461], [-4.136, 2.348, -13.347], [-6.645, -0.316, -13.35], [-6.76, 2.363, -12.23], [-4.022, -0.306, -12.228], [-1.543, 2.583, -11.978], [-0.023, 3.597, -10.462], [-3.058, 3.595, -10.462], [-1.54, 0.978, -10.413], [-6.135, -1.858, -10.381], [-4.637, 0.804, -10.379], [-1.541, 4.528, -9.801], [-7.646, -0.879, -9.796], [-3.127, 1.784, -9.795], [-4.634, -0.962, -9.715], [-6.139, 1.703, -9.717], [-1.54, 4.458, -7.891], [-3.086, 1.786, -7.886], [-7.685, -0.877, -7.886], [-4.612, -0.906, -7.838], [-6.159, 1.76, -7.839], [-1.54, 2.676, -7.268], [-0.006, 0.008, -7.246], [-3.074, 0.006, -7.245], [-4.617, 2.652, -7.22], [-6.155, -0.012, -7.22], [-6.156, -0.004, -5.333], [-3.077, 0.002, -5.348], [-4.616, 2.66, -5.333], [-0.002, 0.004, -5.348], [-1.54, 2.667, -5.361], [-0.006, 1.778, -4.722], [-4.614, -0.888, -4.72], [-6.157, 1.776, -4.72], [-1.538, 4.441, -4.726], [-3.074, 1.776, -4.722], [0.0, 1.776, -2.831], [-4.615, -0.888, -2.831], [-6.153, 1.776, -2.831], [-1.538, 4.441, -2.831], [-3.077, 1.776, -2.831], [-1.538, 0.888, -2.204], [-6.153, -1.776, -2.204], [0.0, 3.553, -2.204], [-3.077, 3.553, -2.204], [-4.615, 0.888, -2.204], [-1.538, 0.888, -0.317], [-6.153, -1.776, -0.317], [0.0, 3.553, -0.317], [-3.077, 3.553, -0.317], [-4.615, 0.888, -0.317], [-6.153, 0.0, 0.314], [-3.077, 0.0, 0.314], [-4.615, 2.664, 0.314], [0.0, 0.0, 0.314], [-1.538, 2.664, 0.314], [-6.153, 0.0, 2.206], [-3.077, 0.0, 2.206], [-4.615, 2.664, 2.206], [0.0, 0.0, 2.206], [-1.538, 2.664, 2.206], [-1.538, 0.888, 2.831], [-6.153, -1.776, 2.831], [0.0, 3.553, 2.831], [-3.077, 3.553, 2.831], [-4.615, 0.888, 2.831], [-1.538, 0.888, 4.721], [-6.153, -1.773, 4.718], [-0.001, 3.555, 4.72], [-3.077, 3.553, 4.722], [-4.615, 0.89, 4.72], [-0.0, 1.778, 5.347], [-4.615, -0.886, 5.347], [-6.154, 1.78, 5.346], [-1.54, 4.44, 5.352], [-3.075, 1.776, 5.35], [-6.153, 1.784, 7.231], [-4.615, -0.885, 7.235], [-7.691, -0.885, 7.235], [-1.543, 4.438, 7.246], [-3.072, 1.773, 7.244], [-6.153, 0.009, 7.86], [-7.695, 2.667, 7.864], [-4.612, 2.667, 7.864], [-3.083, -0.002, 7.877], [-1.532, 2.662, 7.878], [-6.155, 0.023, 9.745], [-4.606, 2.668, 9.757], [-0.015, 5.332, 9.758], [-3.093, -0.01, 9.789], [-1.527, 2.654, 9.791], [-6.156, 1.795, 10.418], [-4.664, -0.898, 10.422], [-7.645, -0.899, 10.422], [-1.551, 4.436, 10.426], [-3.07, 1.773, 10.424], [-1.089, 2.885, 12.748], [-3.506, 0.212, 12.744], [-6.143, 3.085, 12.936], [-6.146, 0.35, 13.826], [-3.584, 2.94, 13.845], [-1.015, 0.276, 13.84], [-6.144, 0.315, 16.614], [-3.581, 0.312, 16.435], [-6.145, 2.978, 16.432], [-1.02, 2.976, 16.432], [-3.581, 2.977, 16.643], [-1.017, 0.313, 16.631], [-6.144, 0.315, 19.374], [-3.579, 2.977, 19.387], [-1.014, 0.311, 19.366], [-1.015, 2.976, 19.13], [-6.139, 2.979, 19.13], [-3.58, 0.312, 19.131]]}, "structure_relaxed_in_r2scan": {"lattice_angstrom": [[0.0, 5.329, 0.0], [-7.692, -2.664, 0.0], [0.525, 0.683, 38.255]], "species": ["Se", "Se", "Se", "Sc", "Sc", "Sc", "Se", "Se", "Se", "Sc", "Sc", "Sc", "C", "C", "C", "C", "C", "Si", "Si", "Si", "Si", "Si", "C", "C", "C", "C", "C", "Si", "Si", "Si", "Si", "Si", "C", "C", "C", "C", "C", "Si", "Si", "Si", "Si", "Si", "C", "C", "C", "C", "C", "Si", "Si", "Si", "Si", "Si", "C", "C", "C", "C", "C", "Si", "Si", "Si", "Si", "Si", "C", "C", "C", "C", "C", "Si", "Si", "Si", "Si", "Si", "C", "C", "C", "C", "C", "Si", "Si", "Si", "Si", "Si", "C", "C", "C", "C", "C", "Si", "Si", "Si", "Si", "Si", "C", "C", "C", "C", "C", "Si", "Si", "Si", "Si", "Si", "Sc", "Sc", "Sc", "Se", "Se", "Se", "Sc", "Se", "Se", "Se", "Sc", "Sc", "Se", "Se", "Se", "Sc", "Sc", "Sc"], "cartesian_positions_angstrom": [[-1.543, 2.295, -16.277], [-4.112, -0.362, -16.26], [-6.668, 2.302, -16.264], [-1.544, -0.372, -16.084], [-4.107, 2.304, -16.017], [-6.673, -0.362, -16.015], [-1.543, -0.324, -13.465], [-4.13, 2.31, -13.379], [-6.649, -0.354, -13.378], [-6.722, 2.33, -12.236], [-4.055, -0.337, -12.237], [-1.541, 2.583, -11.933], [-0.015, 3.588, -10.456], [-3.062, 3.588, -10.455], [-1.538, 0.966, -10.406], [-6.131, -1.854, -10.379], [-4.636, 0.81, -10.38], [-1.538, 4.519, -9.796], [-7.642, -0.888, -9.79], [-3.126, 1.776, -9.79], [-4.633, -0.956, -9.712], [-6.134, 1.708, -9.713], [-1.541, 4.458, -7.887], [-3.083, 1.787, -7.88], [-7.68, -0.881, -7.88], [-4.613, -0.907, -7.837], [-6.155, 1.762, -7.837], [-1.535, 2.676, -7.266], [-0.005, 0.004, -7.246], [-3.075, 0.006, -7.245], [-4.612, 2.653, -7.22], [-6.153, -0.009, -7.221], [-6.152, -0.002, -5.333], [-3.077, 0.005, -5.346], [-4.615, 2.66, -5.332], [-0.003, 0.002, -5.346], [-1.535, 2.668, -5.357], [-0.001, 1.777, -4.722], [-4.613, -0.89, -4.718], [-6.156, 1.777, -4.718], [-1.54, 4.441, -4.725], [-3.071, 1.779, -4.722], [0.0, 1.776, -2.831], [-4.615, -0.888, -2.831], [-6.153, 1.776, -2.831], [-1.538, 4.441, -2.831], [-3.077, 1.776, -2.831], [-1.538, 0.888, -2.204], [-6.153, -1.776, -2.204], [0.0, 3.553, -2.204], [-3.077, 3.553, -2.204], [-4.615, 0.888, -2.204], [-1.538, 0.888, -0.317], [-6.153, -1.776, -0.317], [0.0, 3.553, -0.317], [-3.077, 3.553, -0.317], [-4.615, 0.888, -0.317], [-6.153, 0.0, 0.314], [-3.077, 0.0, 0.314], [-4.615, 2.664, 0.314], [0.0, 0.0, 0.314], [-1.538, 2.664, 0.314], [-6.153, 0.0, 2.206], [-3.077, 0.0, 2.206], [-4.615, 2.664, 2.206], [0.0, 0.0, 2.206], [-1.538, 2.664, 2.206], [-1.538, 0.888, 2.831], [-6.153, -1.776, 2.831], [0.0, 3.553, 2.831], [-3.077, 3.553, 2.831], [-4.615, 0.888, 2.831], [-1.536, 0.882, 4.721], [-6.154, -1.778, 4.717], [-0.003, 3.551, 4.721], [-3.079, 3.548, 4.721], [-4.612, 0.885, 4.721], [0.0, 1.775, 5.344], [-4.616, -0.89, 5.345], [-6.153, 1.776, 5.34], [-1.543, 4.435, 5.347], [-3.072, 1.771, 5.345], [-6.151, 1.782, 7.222], [-4.616, -0.888, 7.233], [-7.692, -0.888, 7.231], [-1.545, 4.433, 7.245], [-3.066, 1.766, 7.244], [-6.154, 0.01, 7.857], [-7.693, 2.662, 7.857], [-4.61, 2.662, 7.855], [-3.087, -0.009, 7.873], [-1.528, 2.657, 7.874], [-6.151, 0.018, 9.729], [-4.601, 2.659, 9.736], [-0.013, 5.325, 9.738], [-3.1, -0.015, 9.802], [-1.514, 2.65, 9.803], [-6.153, 1.79, 10.442], [-4.682, -0.921, 10.42], [-7.622, -0.918, 10.42], [-1.545, 4.447, 10.383], [-3.07, 1.782, 10.382], [-1.088, 2.88, 12.641], [-3.519, 0.213, 12.639], [-6.148, 3.086, 12.895], [-6.15, 0.364, 13.777], [-3.572, 2.929, 13.764], [-1.033, 0.265, 13.76], [-6.147, 0.326, 16.532], [-3.582, 0.317, 16.408], [-6.147, 2.991, 16.396], [-1.021, 2.98, 16.407], [-3.584, 2.984, 16.565], [-1.019, 0.316, 16.56], [-6.147, 0.319, 19.318], [-3.583, 2.982, 19.328], [-1.019, 0.316, 19.311], [-1.02, 2.981, 19.162], [-6.147, 2.983, 19.162], [-3.583, 0.318, 19.166]]}}, {"contact_face": "(111)", "contact_strains_percent": [5.4, 5.4], "area_angstrom2": 57.4, "formula": "C63Sc19Se20Si63", "electron_barrier_eV": 0.7, "hole_barrier_eV": 2.21, "interface_energy_J_per_m2": 1.37, "rough_electron_barrier_at_the_opposite_face_eV": 1.93, "k_mesh": [4, 4, 1], "largest_force_eV_per_angstrom": 0.058, "relaxation_settled": true, "thickest_mixed_layer_angstrom": 0.0, "contact_atoms": 39, "contact_atoms_over_3.6_angstrom_from_the_semiconductors": 28, "structure_from_the_learned_potential": {"lattice_angstrom": [[-1.538, 7.993, 0.0], [-6.153, -5.329, 0.0], [-1.207, 3.158, 38.361]], "species": ["Sc", "Sc", "Sc", "Sc", "Se", "Se", "Se", "Se", "Sc", "Sc", "Sc", "C", "C", "C", "C", "C", "C", "C", "Si", "Si", "Si", "Si", "Si", "Si", "Si", "C", "C", "C", "C", "C", "C", "C", "Si", "Si", "Si", "Si", "Si", "Si", "Si", "C", "C", "C", "C", "C", "C", "C", "Si", "Si", "Si", "Si", "Si", "Si", "Si", "C", "C", "C", "C", "C", "C", "C", "Si", "Si", "Si", "Si", "Si", "Si", "Si", "C", "C", "C", "C", "C", "C", "C", "Si", "Si", "Si", "Si", "Si", "Si", "Si", "C", "C", "C", "C", "C", "C", "C", "Si", "Si", "Si", "Si", "Si", "Si", "Si", "C", "C", "C", "C", "C", "C", "C", "Si", "Si", "Si", "Si", "Si", "Si", "Si", "C", "C", "C", "C", "C", "C", "C", "Si", "Si", "Si", "Si", "Si", "Si", "Si", "C", "C", "C", "C", "C", "C", "C", "Si", "Si", "Si", "Si", "Si", "Si", "Si", "Se", "Se", "Se", "Se", "Sc", "Sc", "Sc", "Sc", "Se", "Se", "Se", "Se", "Sc", "Sc", "Sc", "Sc", "Se", "Se", "Se", "Se", "Sc", "Sc", "Sc", "Sc", "Se", "Se", "Se", "Se"], "cartesian_positions_angstrom": [[-5.416, -1.448, -15.344], [-6.253, 2.76, -15.348], [-2.194, 1.374, -15.344], [-3.092, 5.338, -15.302], [-4.62, 0.895, -13.895], [-1.537, 3.605, -13.848], [-0.82, -0.452, -13.845], [-3.819, -3.133, -13.84], [-4.614, 2.958, -11.873], [-6.406, -0.142, -11.871], [-2.834, -0.142, -11.869], [-4.617, 0.888, -10.523], [-1.563, 0.84, -10.408], [-6.185, -1.734, -10.407], [-6.103, 3.556, -10.41], [-3.049, -1.711, -10.361], [-3.149, 3.546, -10.362], [-1.498, 6.158, -10.363], [-6.156, -3.554, -9.948], [-4.632, -0.911, -9.76], [-6.167, 1.799, -9.761], [-3.053, 1.776, -9.761], [-1.459, -0.921, -9.732], [-1.608, 4.386, -9.73], [-4.63, 4.527, -9.731], [-6.154, -3.553, -7.934], [-4.623, -0.876, -7.865], [-3.086, 1.764, -7.866], [-6.141, 1.775, -7.866], [-1.523, -0.893, -7.842], [-4.621, 4.456, -7.841], [-1.552, 4.428, -7.841], [-1.527, 2.644, -7.253], [-6.144, -5.308, -7.254], [-4.64, -2.667, -7.253], [-3.074, -0.008, -7.241], [-6.163, -0.001, -7.24], [-4.612, 2.671, -7.24], [-3.078, 5.328, -7.213], [-4.623, -2.662, -5.35], [-6.156, 0.0, -5.345], [-3.078, -0.003, -5.346], [-4.615, 2.665, -5.345], [0.004, 0.005, -5.35], [-1.538, 2.657, -5.35], [-3.078, 5.329, -5.329], [-6.154, -3.553, -4.723], [-1.539, 4.435, -4.723], [-4.617, -0.888, -4.725], [-6.154, 1.777, -4.725], [-1.535, -0.885, -4.724], [-3.077, 1.775, -4.725], [-4.621, 4.442, -4.723], [-6.153, -3.553, -2.831], [-1.538, 4.441, -2.831], [-4.615, -0.888, -2.831], [-6.153, 1.776, -2.831], [-1.538, -0.888, -2.831], [-3.077, 1.776, -2.831], [-4.615, 4.441, -2.831], [-1.538, 0.888, -2.204], [-3.077, 3.553, -2.204], [-6.153, -1.776, -2.204], [-1.538, 6.217, -2.204], [-3.077, -1.776, -2.204], [-4.615, 0.888, -2.204], [-6.153, 3.553, -2.204], [-1.538, 0.888, -0.317], [-3.077, 3.553, -0.317], [-6.153, -1.776, -0.317], [-1.538, 6.217, -0.317], [-3.077, -1.776, -0.317], [-4.615, 0.888, -0.317], [-6.153, 3.553, -0.317], [-4.615, -2.664, 0.314], [-6.153, 0.0, 0.314], [-3.077, 0.0, 0.314], [-4.615, 2.664, 0.314], [0.0, 0.0, 0.314], [-1.538, 2.664, 0.314], [-3.077, 5.329, 0.314], [-4.615, -2.664, 2.206], [-6.153, 0.0, 2.206], [-3.077, 0.0, 2.206], [-4.615, 2.664, 2.206], [0.0, 0.0, 2.206], [-1.538, 2.664, 2.206], [-3.077, 5.329, 2.206], [-1.538, 0.888, 2.831], [-3.077, 3.553, 2.831], [-6.153, -1.776, 2.831], [-1.538, 6.217, 2.831], [-3.077, -1.776, 2.831], [-4.615, 0.888, 2.831], [-6.153, 3.553, 2.831], [-1.538, 0.889, 4.725], [-3.075, 3.554, 4.726], [-6.154, -1.776, 4.73], [-1.54, 6.215, 4.725], [-3.077, -1.774, 4.721], [-4.612, 0.889, 4.726], [-6.155, 3.554, 4.726], [-6.156, -3.553, 5.347], [-1.539, 4.441, 5.351], [-4.613, -0.888, 5.343], [-6.154, 1.774, 5.339], [-1.54, -0.889, 5.34], [-3.074, 1.779, 5.345], [-4.614, 4.444, 5.34], [-6.155, 1.772, 7.229], [-4.61, 4.448, 7.232], [-1.543, -0.887, 7.234], [-4.607, -0.889, 7.248], [-3.075, 1.783, 7.251], [-6.159, -3.556, 7.255], [-1.538, 4.442, 7.263], [-4.607, -2.674, 7.851], [-4.63, 2.677, 7.854], [-1.542, 7.972, 7.861], [-3.064, 0.006, 7.858], [-6.144, 0.006, 7.859], [-1.541, 2.668, 7.87], [-3.084, 5.342, 7.88], [-4.651, 2.693, 9.725], [-1.548, 7.956, 9.745], [-4.609, -2.684, 9.762], [-6.129, -0.006, 9.775], [-3.07, 0.02, 9.782], [-3.075, 5.363, 9.783], [-1.546, 2.666, 9.856], [-4.588, -0.912, 10.285], [-6.136, -3.609, 10.294], [-3.153, 1.813, 10.318], [-1.529, 4.483, 10.341], [-6.151, 1.779, 10.477], [-4.598, 4.444, 10.48], [-1.53, -0.856, 10.534], [-5.929, -4.028, 12.626], [-4.19, -1.106, 12.63], [-3.588, 2.16, 12.659], [-1.474, 4.751, 12.697], [-4.13, 4.763, 13.211], [-6.163, 1.608, 13.272], [-2.021, 0.217, 13.401], [-5.96, -2.033, 14.35], [-2.763, 6.66, 15.415], [-5.757, 4.076, 15.472], [-5.155, 0.159, 15.627], [-1.983, 2.627, 15.643], [-1.244, 4.91, 17.111], [-4.293, 2.317, 17.123], [-0.416, 0.921, 17.058], [-3.528, -1.694, 17.041], [-6.606, 1.83, 18.542], [-3.542, 4.523, 18.545], [-5.817, -2.173, 18.544], [-2.748, 0.5, 18.515], [-1.989, 2.707, 20.003], [-5.037, 0.06, 20.007], [-2.765, 6.743, 19.989], [-5.834, 4.05, 19.995], [-1.218, 4.944, 21.469], [-4.301, 2.285, 21.544], [-0.437, 0.951, 21.547], [-3.525, -1.733, 21.542]]}, "structure_relaxed_in_r2scan": {"lattice_angstrom": [[-1.538, 7.993, 0.0], [-6.153, -5.329, 0.0], [-1.283, 3.268, 38.481]], "species": ["Sc", "Sc", "Sc", "Sc", "Se", "Se", "Se", "Se", "Sc", "Sc", "Sc", "C", "C", "C", "C", "C", "C", "C", "Si", "Si", "Si", "Si", "Si", "Si", "Si", "C", "C", "C", "C", "C", "C", "C", "Si", "Si", "Si", "Si", "Si", "Si", "Si", "C", "C", "C", "C", "C", "C", "C", "Si", "Si", "Si", "Si", "Si", "Si", "Si", "C", "C", "C", "C", "C", "C", "C", "Si", "Si", "Si", "Si", "Si", "Si", "Si", "C", "C", "C", "C", "C", "C", "C", "Si", "Si", "Si", "Si", "Si", "Si", "Si", "C", "C", "C", "C", "C", "C", "C", "Si", "Si", "Si", "Si", "Si", "Si", "Si", "C", "C", "C", "C", "C", "C", "C", "Si", "Si", "Si", "Si", "Si", "Si", "Si", "C", "C", "C", "C", "C", "C", "C", "Si", "Si", "Si", "Si", "Si", "Si", "Si", "C", "C", "C", "C", "C", "C", "C", "Si", "Si", "Si", "Si", "Si", "Si", "Si", "Se", "Se", "Se", "Se", "Sc", "Sc", "Sc", "Sc", "Se", "Se", "Se", "Se", "Sc", "Sc", "Sc", "Sc", "Se", "Se", "Se", "Se", "Sc", "Sc", "Sc", "Sc", "Se", "Se", "Se", "Se"], "cartesian_positions_angstrom": [[-5.418, -1.454, -15.374], [-6.27, 2.751, -15.328], [-2.188, 1.372, -15.346], [-3.097, 5.32, -15.249], [-4.619, 0.898, -13.93], [-1.526, 3.609, -13.858], [-0.836, -0.454, -13.849], [-3.826, -3.142, -13.85], [-4.609, 2.919, -11.838], [-6.379, -0.118, -11.841], [-2.866, -0.129, -11.839], [-4.616, 0.89, -10.525], [-1.563, 0.849, -10.412], [-6.178, -1.734, -10.414], [-6.107, 3.554, -10.412], [-3.054, -1.72, -10.37], [-3.136, 3.547, -10.37], [-1.503, 6.171, -10.369], [-6.154, -3.551, -9.939], [-4.627, -0.919, -9.749], [-6.177, 1.803, -9.749], [-3.043, 1.785, -9.749], [-1.466, -0.919, -9.731], [-1.603, 4.395, -9.73], [-4.625, 4.522, -9.73], [-6.154, -3.551, -7.94], [-4.62, -0.873, -7.864], [-3.086, 1.766, -7.864], [-6.139, 1.775, -7.864], [-1.523, -0.892, -7.845], [-4.619, 4.458, -7.844], [-1.55, 4.431, -7.844], [-1.525, 2.648, -7.255], [-6.144, -5.308, -7.256], [-4.637, -2.666, -7.255], [-3.072, -0.005, -7.239], [-6.161, 0.0, -7.238], [-4.612, 2.672, -7.238], [-3.076, 5.33, -7.218], [-4.622, -2.662, -5.349], [-6.156, 0.002, -5.341], [-3.076, -0.002, -5.341], [-4.613, 2.666, -5.341], [0.006, 0.006, -5.349], [-1.537, 2.658, -5.349], [-3.076, 5.33, -5.329], [-6.153, -3.552, -4.724], [-1.538, 4.437, -4.724], [-4.617, -0.888, -4.725], [-6.153, 1.779, -4.725], [-1.534, -0.885, -4.724], [-3.075, 1.775, -4.725], [-4.619, 4.443, -4.724], [-6.153, -3.553, -2.831], [-1.538, 4.441, -2.831], [-4.615, -0.888, -2.831], [-6.153, 1.776, -2.831], [-1.538, -0.888, -2.831], [-3.077, 1.776, -2.831], [-4.615, 4.441, -2.831], [-1.538, 0.888, -2.204], [-3.077, 3.553, -2.204], [-6.153, -1.776, -2.204], [-1.538, 6.217, -2.204], [-3.077, -1.776, -2.204], [-4.615, 0.888, -2.204], [-6.153, 3.553, -2.204], [-1.538, 0.888, -0.317], [-3.077, 3.553, -0.317], [-6.153, -1.776, -0.317], [-1.538, 6.217, -0.317], [-3.077, -1.776, -0.317], [-4.615, 0.888, -0.317], [-6.153, 3.553, -0.317], [-4.615, -2.664, 0.314], [-6.153, 0.0, 0.314], [-3.077, 0.0, 0.314], [-4.615, 2.664, 0.314], [0.0, 0.0, 0.314], [-1.538, 2.664, 0.314], [-3.077, 5.329, 0.314], [-4.615, -2.664, 2.206], [-6.153, 0.0, 2.206], [-3.077, 0.0, 2.206], [-4.615, 2.664, 2.206], [0.0, 0.0, 2.206], [-1.538, 2.664, 2.206], [-3.077, 5.329, 2.206], [-1.538, 0.888, 2.831], [-3.077, 3.553, 2.831], [-6.153, -1.776, 2.831], [-1.538, 6.217, 2.831], [-3.077, -1.776, 2.831], [-4.615, 0.888, 2.831], [-6.153, 3.553, 2.831], [-1.532, 0.882, 4.722], [-3.07, 3.548, 4.722], [-6.148, -1.782, 4.725], [-1.533, 6.208, 4.724], [-3.071, -1.782, 4.718], [-4.605, 0.883, 4.725], [-6.148, 3.546, 4.724], [-6.149, -3.56, 5.344], [-1.532, 4.432, 5.346], [-4.606, -0.895, 5.34], [-6.146, 1.766, 5.339], [-1.533, -0.896, 5.34], [-3.064, 1.773, 5.344], [-4.608, 4.436, 5.338], [-6.138, 1.757, 7.225], [-4.602, 4.431, 7.223], [-1.529, -0.9, 7.228], [-4.599, -0.903, 7.236], [-3.056, 1.774, 7.243], [-6.145, -3.567, 7.244], [-1.528, 4.429, 7.25], [-4.596, -2.69, 7.847], [-4.609, 2.66, 7.855], [-1.521, 7.962, 7.856], [-3.058, -0.006, 7.848], [-6.137, -0.013, 7.859], [-1.52, 2.657, 7.876], [-3.073, 5.324, 7.869], [-4.605, 2.663, 9.722], [-1.502, 7.948, 9.731], [-4.59, -2.705, 9.75], [-6.126, -0.037, 9.775], [-3.069, -0.0, 9.751], [-3.067, 5.333, 9.759], [-1.513, 2.651, 9.869], [-4.581, -0.937, 10.27], [-6.1, -3.632, 10.312], [-3.115, 1.778, 10.33], [-1.539, 4.482, 10.357], [-6.101, 1.75, 10.474], [-4.582, 4.413, 10.483], [-1.516, -0.879, 10.467], [-5.775, -4.156, 12.67], [-4.254, -1.146, 12.621], [-3.28, 2.005, 12.669], [-1.705, 5.031, 12.735], [-4.488, 4.447, 13.252], [-5.832, 1.434, 13.211], [-1.749, -0.384, 13.154], [-6.108, -2.005, 14.364], [-2.859, 6.796, 15.669], [-5.907, 4.218, 15.633], [-5.254, 0.195, 15.7], [-2.09, 2.818, 15.795], [-1.354, 5.062, 17.235], [-4.417, 2.45, 17.183], [-0.495, 1.052, 17.154], [-3.599, -1.582, 17.169], [-6.688, 1.947, 18.628], [-3.648, 4.617, 18.662], [-5.892, -2.075, 18.646], [-2.849, 0.604, 18.657], [-2.057, 2.857, 20.126], [-5.229, 0.167, 20.137], [-2.771, 6.779, 20.108], [-5.921, 4.117, 20.086], [-1.294, 5.03, 21.615], [-4.366, 2.383, 21.653], [-0.528, 1.056, 21.653], [-3.609, -1.608, 21.642]]}}], "notes_on_the_results": {"notes": ["the search could add or remove atoms at the chemical potentials given, as if from a reservoir, and the interface energy includes what that gained; had the two crystals been their only source, with pure elements left over, the same cells would give 1.33 J/m², or less if those elements reacted in turn"]}, "run_times": ["structure search with the learned potential PET-MAD, 4 runs (120 to 222 atoms): 437 to 1,335 s each on 16 vCPUs (AMD EPYC, Intel Xeon).", "r²SCAN relaxation in our DFT code, 3 runs (120 to 222 atoms): 225 to 1,242 s each on 16 vCPUs (Intel Xeon).", "r²SCAN single point in our DFT code (222 atoms): 1,691 s on 16 vCPUs (Intel Xeon).", "r²SCAN single point in our DFT code, 2 runs (120 to 165 atoms): 176 to 213 s each on 16 vCPUs (Intel Xeon)."]}